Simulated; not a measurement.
{"formula": "La4SnBiTe2", "space_group": "P2/m", "property": "plasma frequency and Fermi velocity", "method": {"name": "r²SCAN+rVV10", "program": "The DFT code and BoltzTraP2 26.3.1", "known_error": "In our tests on 28 metals, its plasma frequencies missed the measured ones by 13% in the median and were mostly too high, most of all in the magnets Fe and FeSn, at 1.7 and 2.6 times the measured."}, "notes": ["BoltzTraP2 interpolated the bands from 1456 irreducible k-points. The sums over the Fermi surface are at 300 K, without spin–orbit coupling. The plasma frequency is Drude's, unscreened. All electrons are taken to have one mean free path λ, which isn't calculated. Correlations that make electrons heavier are left out."], "structure": {"cell": {"a": 7.99, "b": 4.636, "c": 8.035, "beta": 109.55}, "sites": [["La", "2m", 0.2431, 0, 0.7526], ["La", "2n", 0.2411, 0.5, 0.2427], ["Sn", "1a", 0, 0, 0], ["Bi", "1f", 0, 0.5, 0.5], ["Te", "1e", 0.5, 0.5, 0], ["Te", "1g", 0.5, 0, 0.5]], "relaxed_in": "r²SCAN+rVV10", "starting_structure": "a calculated one from the Alexandria database"}, "values": {"plasma_frequency_eV": 3.02, "rms_fermi_velocity_1e5_m_per_s": 6.28, "resistivity_times_mean_free_path_1e-16_ohm_m2": 34.0, "lowest_plasma_frequency_eV": 2.99, "highest_plasma_frequency_eV": 3.04, "resistivity_times_mean_free_path_along_best_axis_1e-16_ohm_m2": 33.4, "resistivity_times_mean_free_path_along_worst_axis_1e-16_ohm_m2": 34.9}, "ground_state": {"method": "r²SCAN+rVV10", "program": "dft", "energy_above_hull_meV_per_atom": 7, "magnetic_order": "none"}, "notes_on_the_results": {"notes": ["The plasma frequency is 3.04 eV at 13° from the normal to the bc plane, 3.02 along b and 2.99 at 13° from c, with a root mean square of 3.02. On their own k-mesh, these sums have 0.31 states per eV and atom at the Fermi level.", "The resistivity times λ is 33.4 × 10⁻¹⁶ Ω m² at 13° from [101], 33.7 along b and 34.9 at 12° from [10−1], with a harmonic mean of 34.0."]}, "run_times": {"this_property": ["r²SCAN+rVV10 single point with band energies, 7 runs (8 atoms, 144 k-points): from 13 s (bands at 78 k-points) to 53 s (bands at 1,456 k-points) on 16 vCPUs, summing to 3.5 min.", "BoltzTraP2, band interpolation and Boltzmann transport, 4 runs (8 atoms, 3 bands): from 3 s (78 irreducible k-points) to 8 s (1,456 irreducible k-points) on 4 vCPUs (Intel Xeon), summing to 18 s.", "Together these used 56 vCPU-minutes."]}}